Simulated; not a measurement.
{"material": "amorphous Si₈₄B₁₀Ba₆ oxynitride with 68% N", "nominal_atomic_percent": {"B": 4.15, "Ba": 2.49, "N": 39.79, "O": 18.72, "Si": 34.85}, "how_its_cells_were_made": "The learned potential PET-MAD-S 1.6 cooled 6 melts of about 100 atoms (starting temperature 4000 to 4300 K) at 110 to 120 K/ps, with its pressure corrected to DFT's, to 45% of their starting temperature, and then to 300 K in a few ps. VASP, in r²SCAN+rVV10 without spin, then relaxed each glass's atoms and volume at 0 K. Springs kept the hot anions from pairing. So fast a quench leaves more disorder than a real glass has, and the composition may really crystallise or unmix.", "cell": "Number 4 of 6. One cell's values scatter about the glass's.", "atoms_in_the_cell": {"B": 5, "Ba": 2, "N": 39, "O": 19, "Si": 34}, "structure": {"method": "A learned potential's quench, last relaxed in r²SCAN+rVV10 by our DFT code.", "cubic_cell_side_angstrom": 10.72, "positions_angstrom": {"B": [[3.78, 7.43, 8.84], [8.21, 8.46, 7.44], [4.78, 1.8, 3.02], [7.1, 5.11, 5.64], [6.52, 0.27, 2.21]], "Ba": [[1.48, 0.23, 1.52], [8.15, 5.59, 8.79]], "N": [[3.47, 2.24, 8.78], [7.99, 7.38, 2.0], [5.62, 2.25, 10.6], [4.02, 4.68, 4.0], [3.47, 9.91, 4.22], [5.2, 9.19, 6.34], [7.03, 9.68, 1.9], [9.64, 9.51, 1.05], [5.71, 0.4, 8.44], [7.55, 1.19, 1.79], [3.63, 7.27, 5.51], [1.75, 6.28, 1.11], [6.4, 5.97, 10.66], [3.57, 1.97, 3.89], [8.35, 8.4, 4.18], [5.16, 0.46, 2.6], [10.2, 4.71, 1.35], [9.93, 6.96, 10.46], [10.08, 3.1, 6.75], [1.17, 8.93, 6.03], [7.26, 7.61, 6.89], [5.58, 2.9, 2.5], [1.62, 4.22, 8.22], [8.19, 1.44, 7.59], [2.63, 7.98, 8.12], [5.9, 5.97, 5.74], [9.45, 7.96, 6.84], [0.72, 1.51, 8.1], [3.39, 0.65, 6.59], [1.42, 8.69, 10.69], [4.12, 5.06, 1.32], [3.37, 8.95, 1.63], [1.68, 3.7, 5.36], [10.08, 10.64, 6.19], [1.81, 3.77, 2.58], [3.8, 7.18, 10.24], [10.02, 3.11, 3.83], [0.06, 9.31, 8.77], [5.42, 8.43, 3.55]], "O": [[9.95, 3.49, 9.49], [8.33, 5.74, 5.4], [7.17, 3.73, 5.86], [4.2, 4.74, 9.37], [10.61, 9.59, 3.51], [6.01, 1.23, 5.95], [8.02, 9.5, 8.24], [8.04, 0.3, 10.13], [10.55, 7.22, 2.5], [5.99, 3.01, 7.99], [6.41, 5.41, 2.67], [4.93, 7.08, 8.15], [2.58, 10.51, 9.04], [2.16, 3.72, 0.01], [10.4, 2.31, 1.24], [1.36, 6.21, 6.39], [3.63, 4.88, 6.63], [7.95, 3.48, 0.53], [1.37, 0.71, 4.63]], "Si": [[9.56, 3.45, 0.38], [8.4, 7.4, 5.56], [2.04, 4.76, 6.67], [3.01, 0.67, 4.89], [5.09, 0.12, 6.84], [2.66, 7.75, 0.72], [2.2, 7.63, 6.48], [1.75, 9.12, 9.09], [0.0, 6.32, 1.1], [6.67, 2.49, 1.09], [5.06, 4.5, 2.62], [7.43, 0.25, 8.64], [7.03, 8.4, 3.02], [2.47, 1.07, 8.04], [4.37, 9.62, 2.71], [0.1, 3.5, 2.43], [10.41, 8.56, 10.4], [4.73, 5.75, 10.56], [2.76, 3.51, 3.98], [4.42, 8.7, 4.91], [9.87, 1.33, 7.1], [0.3, 3.17, 8.26], [5.2, 2.01, 9.08], [7.06, 6.21, 1.41], [2.93, 3.76, 9.3], [6.87, 2.39, 6.77], [9.53, 8.45, 2.68], [5.62, 7.5, 6.76], [10.53, 9.2, 7.11], [0.45, 10.11, 4.94], [2.44, 4.74, 1.27], [4.3, 5.64, 5.35], [8.22, 10.51, 0.96], [0.02, 3.34, 5.22]]}}, "density": {"method": "The volume that VASP's r²SCAN+rVV10 gave after the learned potential's quench.", "known_error": "It was 4% from the measured density (root mean square) in 45 oxide glasses and dense films.", "g_per_cm3": 2.88}, "thermal_conductivity": {"method": "Calculated by the harmonic theory of Allen and Feldman, in r²SCAN+rVV10 without spin, by our plane-wave PAW DFT code. That relaxed the cell's atoms again at its volume, to 0.003 eV/Å, and found its force constants by perturbation theory, at 500 eV and Γ. They were interpolated to 4×4×4 wavevectors, with the long-ranged forces of the Born charges. A mode's diffusivity sums its couplings to the others by the heat flux, and we gave that sum's delta function a Gaussian's standard deviation of 1.8 meV, which is four spacings of the lower half of the modes. The modes have Bose–Einstein statistics, and the structure is frozen at every temperature. Anharmonicity, the long free paths of sound waves, any electrons' heat and a film's interfaces are left out.", "known_error": "It usually reads low, and it failed its check on films. For about 55 bulk oxide glasses at room temperature, it gave a median 0.8 of the measured value, and 0.65 to 1.1 for eight in ten. About a quarter of those were measured as diffusivities, which we multiplied by our own heat capacities. For 19 oxide and nitride films the median was 0.8 too, but that range was 0.5 to 1.6, and it predicted the changes between one laboratory's films no better than assuming none. In–Zn and In–Ga–Zn oxides read 0.45 to 0.75, and no oxide of Hf or Zr could be checked. Other temperatures are nearly unchecked, and the cold values can be much lower still, as Si₃N₄'s was at 100 K.", "at_300_k_w_per_m_k": 1.05, "along_x_y_and_z_at_300_k_w_per_m_k": [0.984, 1.05, 1.12], "by_temperature_w_per_m_k": {"100 K": 0.42, "150 K": 0.653, "200 K": 0.827, "250 K": 0.955, "300 K": 1.05, "400 K": 1.18, "500 K": 1.26, "600 K": 1.31}}, "dielectric_response": {"method": "Perturbation theory in r²SCAN+rVV10 by our DFT code, on a shifted 2×2×2 mesh, with the ions' part from the harmonic modes at Γ. One soft mode can dominate that part in a cell.", "known_error": "These weren't themselves checked against measurements. In 356 oxide cells both constants were a median 2% above those of a method in VASP, whose static constant erred by about 25% against measured oxides. That one was 1.6 to 1.8 times too high for five of nine films with much La or Zr, and only 0.4 to 0.6 of the four highest measured constants, those of Nb₂O₅, SrTa₂O₆, LaLuO₃ and a bismuth borate.", "electronic_dielectric_constant": 3.34, "static_dielectric_constant": 7.57, "mean_born_charges_e": {"B": 2.0, "Ba": 2.74, "N": -2.25, "O": -1.91, "Si": 3.2}}, "run_times": ["r²SCAN+rVV10 relaxation, perturbation theory with a field and Allen–Feldman sums in our DFT code (99 atoms): 576 s on 16 vCPUs (Intel Xeon)."]}